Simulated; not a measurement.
{"formula": "Bi2CuF11", "space_group": "P-1", "property": "Bader charges", "method": {"name": "r²SCAN+U (U = 3 eV on Cu), with Bader's analysis of the density", "program": "our DFT code", "known_error": "In our tests on over 100 crystals, our DFT code's and VASP's mean charges of an element differed by 0.01 e in the median, and by about 0.3 e at most, in perchlorates, where our DFT code's match a calculation with all the electrons."}, "notes": ["Sites are numbered by element in the order of the structure's list, and are given only where an element's atoms differ by 0.05 e or more.", "A Bader charge is not an oxidation state: in a salt it's usually smaller, and in an alloy it also counts how the atoms share the space.", "Our own script averages the atoms' charges, and gives any maximum of the density on a bond between two like atoms of a non-metal or metalloid to those atoms.", "The values leave out spin–orbit coupling.", "The remaining notes are on the crystal's structure and ground state.", "In our tests on five chlorides and bromides, the gap in r²SCAN with a U was up to 1.5 eV too narrow. We have tested no fluoride, whose gap may be several eV too narrow.", "r²SCAN+U can choose the wrong magnetic order, or give one to a crystal that really has none.", "Where Cu is beyond divalent, the gap and the moments can be false: r²SCAN with a U gave both to LaCuO₃, whose films are paramagnetic metals (Wang et al., arXiv:2504.07369, 2025).", "With a U, an order of the d orbitals can distort a crystal far more than it really does."], "caution": "The crystal's structure or ground state is in some doubt; see the notes after the results.", "values": {"mean_charges_e": {"Bi": 2.81, "Cu": 1.53, "F": -0.65}, "charges_of_unlike_sites_e": {"Bi1": 2.64, "Bi2": 2.99, "F1": -0.67, "F2": -0.66, "F3": -0.59, "F4": -0.67, "F5": -0.68, "F6": -0.66, "F7": -0.58, "F8": -0.64, "F9": -0.68, "F10": -0.68, "F11": -0.66, "F12": -0.65}, "mean_basin_volumes_Å3": {"Bi": 13.0, "Cu": 8.8, "F": 14.9}}, "structure": {"cell": {"a": 7.72, "b": 7.992, "c": 8.294, "alpha": 105.88, "beta": 105.95, "gamma": 114.71}, "sites": [["Bi", "2i", 0.0952, 0.3807, 0.6927], ["Bi", "2i", 0.3111, 0.0998, 0.2012], ["Cu", "2i", 0.4177, 0.6644, 0.2513], ["F", "1a", 0, 0, 0], ["F", "1g", 0, 0.5, 0.5], ["F", "2i", 0.0244, 0.8602, 0.5558], ["F", "2i", 0.0725, 0.8692, 0.2283], ["F", "2i", 0.1908, 0.6294, 0.3104], ["F", "2i", 0.2311, 0.5649, 0.9913], ["F", "2i", 0.2932, 0.9583, 0.9552], ["F", "2i", 0.2952, 0.352, 0.2196], ["F", "2i", 0.3522, 0.3247, 0.7958], ["F", "2i", 0.3811, 0.6732, 0.7395], ["F", "2i", 0.399, 0.246, 0.4852], ["F", "2i", 0.4722, 0.97, 0.293]], "relaxed_in": "r²SCAN+U (U = 3 eV on Cu)", "starting_structure": "a calculated one from the Alexandria database"}, "ground_state": {"method": "r²SCAN+U", "program": "our DFT code", "energy_above_hull_meV_per_atom": 66, "magnetic_order": "antiferromagnetic"}, "notes_on_the_results": {"notes": ["The remaining notes are on the crystal's structure and ground state.", "The crystal's relaxation began in space group Ibam with 28 atoms in the primitive cell, and didn't keep that symmetry.", "The ground state's band edges weren't searched for again with spin–orbit coupling, so its gap with that may be too wide."]}, "run_times": {"this_property": ["Our DFT code, r²SCAN+U single point with Bader charges (56 atoms, 80 k-points, spin-polarised): 6.6 min on 16 vCPUs (AMD EPYC)."]}}